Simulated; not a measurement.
{"material": "amorphous Si₅₇Al₃₈B₅ oxide", "family": "silicate glasses and oxynitrides", "design": {"base": "Si", "second": "Al", "second_percent": 38, "third": "B", "third_percent": 5, "fourth": null, "fourth_percent": 0, "nitrogen": 0}, "nominal_atomic_percent": {"Al": 13.64, "B": 1.8, "O": 64.09, "Si": 20.47}, "method": "One cell of this glass, which learned potentials quenched from the melt and DFT then relaxed. One cell's values scatter about the glass's. Springs kept the hot anions from pairing. So fast a quench leaves more disorder than a real glass has, and the composition may really crystallise or unmix. VASP then calculated the cells in r²SCAN+rVV10 at one k-point, without spin. A learned potential proposes how the ions follow a strain or a field, and directions in which it slides are pinned. That can leave one cell's modulus a fifth too high. The moduli are Voigt's averages, an upper bound. Neighbours are counted within 1.32 times the cation's usual distance to its three nearest anions, and their means are over the cations. The mean bond length averages each kind of bond's median. The formation energy is from the elements' crystals and molecules, with no correction. The electrons' responses are plain r²SCAN's. The spectrum is of independent electrons on a finer mesh, with the empty bands raised by HSE06's shift. Tauc's line is fitted where α is 30,000 to 200,000 per cm, and no gap is given where it ends well below the cells' lowest transitions. The index is at 633 nm, from ε∞ in a finite field, with that spectrum's dispersion.", "check_against_measurements": {"summary": "Against measurements on dense films and bulk glasses of oxides and oxynitrides, this method's mean error, and its root-mean-square error in a change, were: density 1% low and 5% (45 cases); Young's modulus 18% low and 21% (29 cases); index 1% high and 3% (34 cases); dielectric constant κ 3% low and 37% (76 cases); Tauc gap 13% low and 23% (31 cases, and 1 with no value). Over amorphous materials of all sorts, they were 1% high and 2% for 50 bond lengths, and 1% high and 13% for 53 coordination numbers. No formation energy or thermal conductivity was compared.", "properties": {"density": {"bar": "met", "least_change_taken_as_resolved": "12%"}, "Young's modulus": {"bar": "missed, with an error in a change of 21% (23% among films), against a bar of 11% and 64% for predicting no change", "least_change_taken_as_resolved": "26%"}, "refractive index": {"bar": "missed, with an error in a change of 4.1% among films, against a bar of 3.5% and 19% for predicting no change", "least_change_taken_as_resolved": "7%"}, "dielectric constant κ": {"bar": "missed, with an error in a change of 37% (45% among films), against a bar of 15% and 90% for predicting no change", "least_change_taken_as_resolved": "57%"}, "Tauc gap": {"bar": "missed, with an error in a change of 23%, against a bar of 9% and 39% for predicting no change", "least_change_taken_as_resolved": "26%"}, "mean bond length": {"bar": "missed, with an error in a change of 2.7% among films, against a bar of 2% and 22% for predicting no change", "least_change_taken_as_resolved": "4%"}, "mean coordination number": {"bar": "missed, with an error in a change of 13% (15% among films), against a bar of 10% and 69% for predicting no change", "least_change_taken_as_resolved": "17%"}}}, "atoms_in_the_cell": {"Al": 14, "B": 2, "O": 66, "Si": 21}, "density_g_per_cm3": 2.349, "youngs_modulus_gpa": 68.974, "mean_coordination": 3.973, "mean_bond_length_angstrom": 1.667, "formation_energy_ev_per_atom": -2.983, "bulk_modulus_gpa": 40.528, "shear_modulus_gpa": 28.353, "failures": [], "structure_from_the_learned_potential": {"cubic_cell_side_angstrom": 11.319, "positions_angstrom": {"Al": [[3.801, 1.936, 10.185], [3.302, 5.354, 1.726], [9.975, 6.767, 0.927], [5.581, 4.23, 5.514], [1.507, 4.376, 3.495], [4.18, 9.955, 9.126], [2.152, 7.584, 3.677], [5.814, 8.439, 10.519], [0.907, 0.171, 3.179], [8.668, 9.852, 4.991], [10.131, 8.31, 3.161], [3.94, 1.188, 6.175], [7.335, 9.363, 8.13], [8.641, 2.879, 2.013]], "B": [[10.67, 1.972, 0.456], [6.929, 8.856, 3.21]], "O": [[9.965, 6.632, 2.756], [7.472, 1.745, 6.796], [9.08, 6.505, 6.708], [10.251, 8.596, 1.265], [10.808, 6.738, 8.745], [0.487, 0.268, 8.632], [9.386, 1.901, 0.816], [7.195, 11.143, 8.675], [2.33, 5.919, 3.13], [3.22, 6.617, 0.567], [4.164, 5.259, 5.443], [4.777, 0.283, 9.822], [8.713, 5.22, 4.538], [10.362, 9.093, 4.808], [2.689, 1.645, 0.131], [6.179, 8.594, 2.071], [8.307, 5.899, 9.073], [11.179, 4.549, 3.808], [4.684, 2.028, 2.284], [1.424, 10.344, 4.341], [0.735, 8.266, 2.772], [0.629, 9.91, 6.79], [6.864, 2.995, 1.507], [1.905, 7.261, 9.673], [8.433, 6.572, 0.281], [4.864, 4.687, 1.967], [9.475, 1.701, 8.465], [0.416, 10.697, 1.717], [2.283, 3.474, 4.719], [3.648, 8.333, 3.213], [4.021, 8.759, 10.545], [7.037, 1.464, 10.698], [0.014, 6.296, 11.308], [8.755, 2.5, 3.672], [2.665, 10.094, 8.453], [9.257, 4.484, 1.942], [11.089, 1.256, 3.742], [2.343, 1.165, 2.629], [8.753, 11.316, 4.188], [1.436, 7.872, 5.231], [6.85, 4.976, 6.37], [9.124, 3.873, 6.873], [7.605, 10.214, 6.5], [4.392, 10.7, 2.318], [6.585, 10.009, 10.925], [2.236, 4.498, 7.17], [0.343, 2.25, 1.379], [0.425, 2.834, 8.117], [11.106, 1.849, 10.503], [8.681, 8.408, 8.444], [4.154, 0.698, 4.545], [9.9, 1.549, 5.929], [2.929, 2.707, 8.942], [7.306, 4.263, 10.658], [8.253, 8.716, 3.579], [5.695, 9.012, 8.703], [6.07, 3.504, 4.026], [6.192, 6.786, 10.46], [6.049, 9.417, 4.135], [4.343, 2.949, 6.274], [5.255, 0.284, 6.976], [1.66, 8.836, 0.35], [1.241, 4.772, 9.577], [2.393, 0.719, 6.766], [5.004, 3.006, 10.798], [2.254, 3.796, 1.875]], "Si": [[11.036, 1.639, 8.93], [9.769, 5.088, 3.337], [4.867, 9.277, 2.94], [1.75, 3.688, 8.479], [1.942, 2.258, 1.361], [1.58, 10.95, 7.619], [5.553, 3.376, 2.546], [3.957, 0.795, 3.004], [8.414, 5.13, 6.124], [7.53, 5.878, 10.491], [3.145, 4.107, 5.906], [0.507, 9.155, 1.4], [2.697, 7.806, 10.965], [9.633, 1.343, 4.335], [0.622, 6.248, 9.813], [0.705, 9.296, 5.318], [9.271, 6.903, 8.271], [6.421, 0.089, 10.164], [6.826, 0.323, 7.084], [9.025, 2.289, 7.029], [6.535, 2.961, 11.157]]}}, "structure_relaxed_by_dft": {"cubic_cell_side_angstrom": 11.308, "positions_angstrom": {"Al": [[3.803, 1.914, 10.17], [3.309, 5.358, 1.726], [9.973, 6.802, 0.901], [5.568, 4.213, 5.521], [1.502, 4.368, 3.472], [4.181, 9.949, 9.108], [2.147, 7.576, 3.672], [5.815, 8.419, 10.481], [0.904, 0.195, 3.183], [8.66, 9.831, 4.987], [10.115, 8.305, 3.15], [3.925, 1.173, 6.175], [7.338, 9.353, 8.115], [8.61, 2.852, 2.049]], "B": [[10.647, 1.954, 0.489], [6.926, 8.849, 3.206]], "O": [[9.954, 6.632, 2.721], [7.458, 1.749, 6.772], [9.072, 6.503, 6.694], [10.243, 8.614, 1.258], [10.816, 6.723, 8.716], [0.457, 0.268, 8.636], [9.375, 1.844, 0.895], [7.19, 11.133, 8.652], [2.322, 5.913, 3.12], [3.22, 6.626, 0.575], [4.153, 5.244, 5.431], [4.784, 0.282, 9.806], [8.699, 5.236, 4.518], [10.346, 9.072, 4.807], [2.693, 1.615, 0.129], [6.163, 8.579, 2.07], [8.328, 5.865, 9.061], [11.163, 4.551, 3.776], [4.67, 2.042, 2.293], [1.397, 10.347, 4.344], [0.735, 8.265, 2.763], [0.617, 9.897, 6.796], [6.851, 2.975, 1.517], [1.917, 7.266, 9.653], [8.433, 6.566, 0.273], [4.875, 4.699, 1.968], [9.44, 1.718, 8.468], [0.43, 10.71, 1.719], [2.275, 3.46, 4.694], [3.642, 8.339, 3.232], [4.029, 8.754, 10.523], [7.049, 1.455, 10.694], [0.029, 6.32, 11.289], [8.721, 2.495, 3.719], [2.653, 10.097, 8.464], [9.212, 4.456, 1.945], [11.079, 1.29, 3.74], [2.341, 1.171, 2.628], [8.761, 11.289, 4.173], [1.432, 7.863, 5.227], [6.838, 4.98, 6.359], [9.124, 3.865, 6.828], [7.606, 10.2, 6.482], [4.398, 10.704, 2.299], [6.596, 9.983, 10.899], [2.223, 4.477, 7.156], [0.355, 2.265, 1.379], [0.408, 2.834, 8.131], [11.053, 1.836, 10.514], [8.681, 8.396, 8.455], [4.133, 0.68, 4.545], [9.894, 1.501, 5.947], [2.924, 2.69, 8.934], [7.306, 4.25, 10.658], [8.25, 8.703, 3.578], [5.692, 9.013, 8.675], [6.072, 3.495, 4.035], [6.193, 6.767, 10.422], [6.05, 9.44, 4.132], [4.334, 2.933, 6.262], [5.244, 0.278, 6.966], [1.676, 8.853, 0.346], [1.257, 4.768, 9.576], [2.37, 0.722, 6.766], [5.0, 2.981, 10.794], [2.277, 3.794, 1.861]], "Si": [[11.0, 1.642, 8.943], [9.748, 5.094, 3.312], [4.863, 9.282, 2.942], [1.746, 3.677, 8.475], [1.952, 2.255, 1.352], [1.56, 10.943, 7.629], [5.553, 3.383, 2.553], [3.95, 0.801, 3.002], [8.404, 5.131, 6.102], [7.532, 5.862, 10.473], [3.132, 4.089, 5.891], [0.515, 9.167, 1.391], [2.706, 7.812, 10.949], [9.625, 1.337, 4.346], [0.639, 6.248, 9.794], [0.696, 9.286, 5.323], [9.273, 6.89, 8.26], [6.428, 0.085, 10.154], [6.817, 0.324, 7.062], [9.014, 2.285, 7.019], [6.533, 2.95, 11.153]]}}, "run_times": ["melt and quench on the learned potential PET-MAD-S 1.6 (with VASP's single points, to correct its pressure), 6 runs (103 atoms): 2,773 to 6,053 s each on 4 vCPUs (AMD EPYC, Intel Xeon).", "r²SCAN+rVV10 relaxation in VASP, 6 runs (103 atoms): 234 to 456 s each on 16 vCPUs (AMD EPYC, Intel Xeon).", "r²SCAN response to a field in VASP, 4 runs (103 atoms): 861 to 1,217 s each on 16 vCPUs (AMD EPYC).", "r²SCAN+rVV10 force constants in VASP, 4 runs (103 atoms): 351 to 691 s each on 16 vCPUs (AMD EPYC, Intel Xeon).", "r²SCAN+rVV10 elastic constants in VASP, 6 runs (103 atoms): 544 to 913 s each on 16 vCPUs (AMD EPYC).", "HSE06 levels in VASP, 4 runs (103 atoms): 91 to 144 s each on 16 vCPUs (AMD EPYC, Intel Xeon).", "r²SCAN optical spectrum in VASP, 4 runs (103 atoms): 426 to 821 s each on 16 vCPUs (AMD EPYC).", "r²SCAN response to a field in VASP (again, by damped steps, as the Born charges had missed their sum rule), 2 runs (103 atoms): 1,517 to 1,586 s each on 16 vCPUs (AMD EPYC)."]}